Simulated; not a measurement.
{"material": "amorphous Ta₀.₈Hf₀.₂O₂.₄ on GaN", "family": "amorphous insulators on GaN and silicon carbide", "design": {"channel": "GaN", "host": "Ta", "guest": "Hf", "share": 0.2, "nitrogen": 0}, "what": "one periodic stack of amorphous Ta₀.₈Hf₀.₂O₂.₄ and GaN(0001), with two interfaces", "formula": "Ga120Hf6Ta24H18N120O81", "method": "Quenched from the melt with the learned potential PET-MAD, and partly relaxed in r²SCAN with the channel's inner planes held. The barriers use this stack's line-up, HSE06 edges for the channel, and dielectric-dependent PBE0 edges for the vibrating glass. The channel is two mirrored halves, whose backs are capped with hydrogen and face each other across a gap.", "check_against_measurements": {"summary": "Barriers for holes were compared with 18 photoemission values from three groups, mostly of simple oxides on GaN. A change of insulator within one group's values was 0.63 eV off, against 1.03 eV for predicting no change, but among the metal oxides alone it was hardly better than predicting no change. Barriers for electrons failed the same check (1.6 eV off, no better than no change), and oxynitrides, the interface's own dipole and the other properties are unchecked.", "properties": {"barrier for holes": {"bar": "missed, with an error in a change of 0.63 eV, where 0.5 was allowed and predicting no change gives 1.03", "least_change_taken_as_resolved": "0.65 eV"}}, "failed": {"barrier for electrons": "an error in a change of 1.63 eV, against a bar of 0.50 and 1.60 for predicting no change"}}, "known_limit": "Against 12 measured cases on GaN and SiC, ten of this method's conduction edges were within about 0.8 eV, as often high as low. MgO's was about 3 eV too low, and that of an oxide of Al and Ti 1.5 eV too high. So a change in the barrier for electrons between insulators was no better than predicting none.", "caveats": ["By our own rule, a cell is partly crystallised if its cations' strongest Bragg peak is over half a perfect crystal's. Glassy ones have 0.15 to 0.4 of it, and some lie between.", "The hybrid's gaps of these glasses can miss those of real films by about 2 eV either way. Silica's is 9.9 eV against a measured 8.9 (Afanas'ev and Stesmans, 2000), and MgO's barriers on GaN are 2.3 eV for holes and 0.1 for electrons, against a measured 1.2 and 2.8 (Supardan and colleagues, 2019)."], "against_photoemission": "This very pair wasn't compared. In the check's Ta₂O₅ on GaN, the insulator's conduction edge over the channel's valence edge is 0.78 eV above one group's measured value, and the barrier for holes is 0.44 eV above one group's measured value. This design may miss by another amount.", "quench_ps": 13.8, "partly_crystallised": false, "strongest_bragg_peak_of_the_cations": 0.291, "barriers_ev": {"electrons": 1.117, "holes": 1.487}, "r2scan_gap_at_one_k_point_ev": 2.394, "largest_force_left_ev_angstrom": 0.251, "structure_from_learned_potential": {"lattice_angstrom": [[9.567, 5.524, 0.0], [-9.567, 5.524, 0.0], [0.0, 0.0, 46.828]], "sites_fractional": [["Ga", 0.9997, 0.4962, 0.5951], ["Ga", 0.1696, 0.8295, 0.5984], ["Ga", 0.0043, 0.999, 0.5977], ["Ga", 0.1714, 0.3378, 0.6009], ["Ga", 0.3392, 0.6722, 0.5993], ["Ga", 0.3366, 0.1636, 0.5994], ["Ga", 0.5051, 0.5036, 0.6002], ["Ga", 0.6719, 0.8365, 0.5995], ["Ga", 0.5075, 0.0017, 0.5999], ["Ga", 0.6697, 0.3352, 0.5991], ["Ga", 0.8393, 0.6655, 0.5988], ["Ga", 0.8391, 0.168, 0.5987], ["N", 0.17, 0.6653, 0.5847], ["N", 0.337, 0.9971, 0.5858], ["N", 0.1723, 0.1709, 0.5866], ["N", 0.3377, 0.5035, 0.5867], ["N", 0.505, 0.8361, 0.5851], ["N", 0.4997, 0.3328, 0.586], ["N", 0.6732, 0.6698, 0.586], ["N", 0.84, 0.0013, 0.5849], ["N", 0.6717, 0.1699, 0.5853], ["N", 0.8326, 0.4981, 0.5838], ["N", 0.0041, 0.8314, 0.5848], ["N", 0.006, 0.3318, 0.5848], ["Ga", 0.1679, 0.6672, 0.5433], ["Ga", 0.3342, 0.9996, 0.544], ["Ga", 0.1678, 0.168, 0.5443], ["Ga", 0.334, 0.5005, 0.5445], ["Ga", 0.5008, 0.834, 0.5439], ["Ga", 0.4999, 0.3334, 0.5442], ["Ga", 0.6676, 0.6674, 0.5442], ["Ga", 0.8338, 0.9998, 0.5437], ["Ga", 0.6672, 0.1672, 0.5439], ["Ga", 0.8322, 0.4996, 0.5429], ["Ga", 0.0002, 0.8325, 0.5434], ["Ga", 0.0009, 0.3321, 0.5434], ["N", 0.0, 0.5, 0.53], ["N", 0.1667, 0.8333, 0.53], ["N", 0.0, 0.0, 0.53], ["N", 0.1667, 0.3333, 0.53], ["N", 0.3333, 0.6667, 0.53], ["N", 0.3333, 0.1667, 0.53], ["N", 0.5, 0.5, 0.53], ["N", 0.6667, 0.8333, 0.53], ["N", 0.5, 0.0, 0.53], ["N", 0.6667, 0.3333, 0.53], ["N", 0.8333, 0.6667, 0.53], ["N", 0.8333, 0.1667, 0.53], ["Ga", 0.0, 0.5, 0.4882], ["Ga", 0.1667, 0.8333, 0.4882], ["Ga", 0.0, 0.0, 0.4882], ["Ga", 0.1667, 0.3333, 0.4882], ["Ga", 0.3333, 0.6667, 0.4882], ["Ga", 0.3333, 0.1667, 0.4882], ["Ga", 0.5, 0.5, 0.4882], ["Ga", 0.6667, 0.8333, 0.4882], ["Ga", 0.5, 0.0, 0.4882], ["Ga", 0.6667, 0.3333, 0.4882], ["Ga", 0.8333, 0.6667, 0.4882], ["Ga", 0.8333, 0.1667, 0.4882], ["N", 0.1667, 0.6667, 0.4746], ["N", 0.3333, 1.0, 0.4746], ["N", 0.1667, 0.1667, 0.4746], ["N", 0.3333, 0.5, 0.4746], ["N", 0.5, 0.8333, 0.4746], ["N", 0.5, 0.3333, 0.4746], ["N", 0.6667, 0.6667, 0.4746], ["N", 0.8333, 1.0, 0.4746], ["N", 0.6667, 0.1667, 0.4746], ["N", 0.8333, 0.5, 0.4746], ["N", 0.0, 0.8333, 0.4746], ["N", 1.0, 0.3333, 0.4746], ["Ga", 0.1667, 0.6667, 0.4328], ["Ga", 0.3333, 1.0, 0.4328], ["Ga", 0.1667, 0.1667, 0.4328], ["Ga", 0.3333, 0.5, 0.4328], ["Ga", 0.5, 0.8333, 0.4328], ["Ga", 0.5, 0.3333, 0.4328], ["Ga", 0.6667, 0.6667, 0.4328], ["Ga", 0.8333, 1.0, 0.4328], ["Ga", 0.6667, 0.1667, 0.4328], ["Ga", 0.8333, 0.5, 0.4328], ["Ga", 0.0, 0.8333, 0.4328], ["Ga", 1.0, 0.3333, 0.4328], ["N", 0.0, 0.5, 0.4191], ["N", 0.1667, 0.8333, 0.4191], ["N", 0.0, 0.0, 0.4191], ["N", 0.1667, 0.3333, 0.4191], ["N", 0.3333, 0.6667, 0.4191], ["N", 0.3333, 0.1667, 0.4191], ["N", 0.5, 0.5, 0.4191], ["N", 0.6667, 0.8333, 0.4191], ["N", 0.5, 0.0, 0.4191], ["N", 0.6667, 0.3333, 0.4191], ["N", 0.8333, 0.6667, 0.4191], ["N", 0.8333, 0.1667, 0.4191], ["Ga", 0.0, 0.5, 0.3773], ["Ga", 0.1667, 0.8333, 0.3773], ["Ga", 0.0, 0.0, 0.3773], ["Ga", 0.1667, 0.3333, 0.3773], ["Ga", 0.3333, 0.6667, 0.3773], ["Ga", 0.3333, 0.1667, 0.3773], ["Ga", 0.5, 0.5, 0.3773], ["Ga", 0.6667, 0.8333, 0.3773], ["Ga", 0.5, 0.0, 0.3773], ["Ga", 0.6667, 0.3333, 0.3773], ["Ga", 0.8333, 0.6667, 0.3773], ["Ga", 0.8333, 0.1667, 0.3773], ["N", 0.1667, 0.6667, 0.3636], ["N", 0.3333, 1.0, 0.3636], ["N", 0.1667, 0.1667, 0.3636], ["N", 0.3333, 0.5, 0.3636], ["N", 0.5, 0.8333, 0.3636], ["N", 0.5, 0.3333, 0.3636], ["N", 0.6667, 0.6667, 0.3636], ["N", 0.8333, 1.0, 0.3636], ["N", 0.6667, 0.1667, 0.3636], ["N", 0.8333, 0.5, 0.3636], ["N", 0.0, 0.8333, 0.3636], ["N", 1.0, 0.3333, 0.3636], ["H", 0.3333, 1.0, 0.3419], ["H", 0.1667, 0.1667, 0.3419], ["H", 0.3333, 0.5, 0.3419], ["H", 0.5, 0.8333, 0.3419], ["H", 0.6667, 0.6667, 0.3419], ["H", 0.6667, 0.1667, 0.3419], ["H", 0.8333, 0.5, 0.3419], ["H", 0.0, 0.8333, 0.3419], ["H", 1.0, 0.3333, 0.3419], ["Ga", 0.9938, 0.4997, 0.0009], ["Ga", 0.1614, 0.8338, 0.0033], ["Ga", 0.9939, 0.9984, 0.001], ["Ga", 0.1579, 0.3307, 0.9987], ["Ga", 0.3284, 0.6654, 0.0], ["Ga", 0.3265, 0.1623, 0.9998], ["Ga", 0.493, 0.4997, 0.0022], ["Ga", 0.6638, 0.833, 0.0012], ["Ga", 0.4969, 0.0013, 0.9987], ["Ga", 0.6573, 0.3325, 0.9988], ["Ga", 0.8234, 0.6646, 0.9996], ["Ga", 0.8277, 0.1651, 0.0011], ["N", 0.1625, 0.6664, 0.0146], ["N", 0.3302, 0.9988, 0.0144], ["N", 0.162, 0.1658, 0.0134], ["N", 0.3236, 0.4973, 0.0134], ["N", 0.4955, 0.8336, 0.0127], ["N", 0.4914, 0.3298, 0.0139], ["N", 0.6603, 0.6658, 0.0152], ["N", 0.8301, 0.0001, 0.0149], ["N", 0.6625, 0.1689, 0.0133], ["N", 0.8249, 0.498, 0.0128], ["N", 0.9916, 0.83, 0.0141], ["N", 0.9942, 0.3341, 0.0139], ["Ga", 0.1665, 0.6663, 0.0558], ["Ga", 0.3339, 0.0005, 0.0556], ["Ga", 0.1666, 0.167, 0.0551], ["Ga", 0.3315, 0.4994, 0.0552], ["Ga", 0.4995, 0.8337, 0.0549], ["Ga", 0.4991, 0.3324, 0.0553], ["Ga", 0.6664, 0.6669, 0.056], ["Ga", 0.8332, 0.0001, 0.0559], ["Ga", 0.6662, 0.1673, 0.055], ["Ga", 0.8318, 0.4996, 0.0549], ["Ga", 0.9982, 0.8327, 0.0557], ["Ga", 0.9997, 0.3335, 0.0553], ["N", 0.0, 0.5, 0.0691], ["N", 0.1667, 0.8333, 0.0691], ["N", 0.0, 0.0, 0.0691], ["N", 0.1667, 0.3333, 0.0691], ["N", 0.3333, 0.6667, 0.0691], ["N", 0.3333, 0.1667, 0.0691], ["N", 0.5, 0.5, 0.0691], ["N", 0.6667, 0.8333, 0.0691], ["N", 0.5, 0.0, 0.0691], ["N", 0.6667, 0.3333, 0.0691], ["N", 0.8333, 0.6667, 0.0691], ["N", 0.8333, 0.1667, 0.0691], ["Ga", 0.0, 0.5, 0.1109], ["Ga", 0.1667, 0.8333, 0.1109], ["Ga", 0.0, 0.0, 0.1109], ["Ga", 0.1667, 0.3333, 0.1109], ["Ga", 0.3333, 0.6667, 0.1109], ["Ga", 0.3333, 0.1667, 0.1109], ["Ga", 0.5, 0.5, 0.1109], ["Ga", 0.6667, 0.8333, 0.1109], ["Ga", 0.5, 0.0, 0.1109], ["Ga", 0.6667, 0.3333, 0.1109], ["Ga", 0.8333, 0.6667, 0.1109], ["Ga", 0.8333, 0.1667, 0.1109], ["N", 0.1667, 0.6667, 0.1246], ["N", 0.3333, 1.0, 0.1246], ["N", 0.1667, 0.1667, 0.1246], ["N", 0.3333, 0.5, 0.1246], ["N", 0.5, 0.8333, 0.1246], ["N", 0.5, 0.3333, 0.1246], ["N", 0.6667, 0.6667, 0.1246], ["N", 0.8333, 1.0, 0.1246], ["N", 0.6667, 0.1667, 0.1246], ["N", 0.8333, 0.5, 0.1246], ["N", 0.0, 0.8333, 0.1246], ["N", 1.0, 0.3333, 0.1246], ["Ga", 0.1667, 0.6667, 0.1664], ["Ga", 0.3333, 1.0, 0.1664], ["Ga", 0.1667, 0.1667, 0.1664], ["Ga", 0.3333, 0.5, 0.1664], ["Ga", 0.5, 0.8333, 0.1664], ["Ga", 0.5, 0.3333, 0.1664], ["Ga", 0.6667, 0.6667, 0.1664], ["Ga", 0.8333, 1.0, 0.1664], ["Ga", 0.6667, 0.1667, 0.1664], ["Ga", 0.8333, 0.5, 0.1664], ["Ga", 0.0, 0.8333, 0.1664], ["Ga", 1.0, 0.3333, 0.1664], ["N", 0.0, 0.5, 0.1801], ["N", 0.1667, 0.8333, 0.1801], ["N", 0.0, 0.0, 0.1801], ["N", 0.1667, 0.3333, 0.1801], ["N", 0.3333, 0.6667, 0.1801], ["N", 0.3333, 0.1667, 0.1801], ["N", 0.5, 0.5, 0.1801], ["N", 0.6667, 0.8333, 0.1801], ["N", 0.5, 0.0, 0.1801], ["N", 0.6667, 0.3333, 0.1801], ["N", 0.8333, 0.6667, 0.1801], ["N", 0.8333, 0.1667, 0.1801], ["Ga", 0.0, 0.5, 0.2218], ["Ga", 0.1667, 0.8333, 0.2218], ["Ga", 0.0, 0.0, 0.2218], ["Ga", 0.1667, 0.3333, 0.2218], ["Ga", 0.3333, 0.6667, 0.2218], ["Ga", 0.3333, 0.1667, 0.2218], ["Ga", 0.5, 0.5, 0.2218], ["Ga", 0.6667, 0.8333, 0.2218], ["Ga", 0.5, 0.0, 0.2218], ["Ga", 0.6667, 0.3333, 0.2218], ["Ga", 0.8333, 0.6667, 0.2218], ["Ga", 0.8333, 0.1667, 0.2218], ["N", 0.1667, 0.6667, 0.2355], ["N", 0.3333, 1.0, 0.2355], ["N", 0.1667, 0.1667, 0.2355], ["N", 0.3333, 0.5, 0.2355], ["N", 0.5, 0.8333, 0.2355], ["N", 0.5, 0.3333, 0.2355], ["N", 0.6667, 0.6667, 0.2355], ["N", 0.8333, 1.0, 0.2355], ["N", 0.6667, 0.1667, 0.2355], ["N", 0.8333, 0.5, 0.2355], ["N", 0.0, 0.8333, 0.2355], ["N", 1.0, 0.3333, 0.2355], ["H", 0.3333, 1.0, 0.2573], ["H", 0.1667, 0.1667, 0.2573], ["H", 0.3333, 0.5, 0.2573], ["H", 0.5, 0.8333, 0.2573], ["H", 0.6667, 0.6667, 0.2573], ["H", 0.6667, 0.1667, 0.2573], ["H", 0.8333, 0.5, 0.2573], ["H", 0.0, 0.8333, 0.2573], ["H", 1.0, 0.3333, 0.2573], ["O", 0.7513, 0.7027, 0.6865], ["O", 0.6571, 0.6737, 0.9156], ["Ta", 0.2338, 0.7748, 0.7424], ["Ta", 0.6444, 0.5249, 0.768], ["O", 0.3891, 0.7377, 0.747], ["Ta", 0.8912, 0.7269, 0.7104], ["O", 0.4977, 0.5096, 0.9635], ["O", 0.5043, 0.3544, 0.748], ["O", 0.229, 0.1476, 0.7413], ["O", 0.9342, 0.286, 0.9094], ["O", 0.3715, 0.5853, 0.6903], ["Ta", 0.987, 0.0848, 0.7116], ["O", 0.955, 0.1345, 0.7498], ["O", 0.1577, 0.8122, 0.6393], ["O", 0.1815, 0.6421, 0.7762], ["O", 0.152, 0.8326, 0.9627], ["O", 0.6803, 0.8759, 0.6371], ["O", 0.5329, 0.5252, 0.6386], ["O", 0.4187, 0.2361, 0.8595], ["Ta", 0.9135, 0.6287, 0.8895], ["O", 0.2781, 0.6547, 0.8656], ["O", 0.8873, 0.9202, 0.8425], ["O", 0.2978, 0.8541, 0.9168], ["O", 0.3311, 0.4239, 0.8751], ["O", 0.2025, 0.4148, 0.7562], ["Hf", 0.5357, 0.1835, 0.6652], ["O", 0.1396, 0.1533, 0.8617], ["Ta", 0.3837, 0.2557, 0.7159], ["Ta", 0.7938, 0.2654, 0.881], ["Ta", 0.8023, 0.8251, 0.9359], ["O", 0.7777, 0.5161, 0.9153], ["O", 0.9793, 0.3822, 0.7847], ["O", 0.8613, 0.9967, 0.9165], ["Ta", 0.7067, 0.0252, 0.6614], ["O", 0.5459, 0.8761, 0.6849], ["O", 0.0216, 0.6706, 0.7425], ["O", 0.0661, 0.3442, 0.8478], ["Ta", 0.1708, 0.9893, 0.6608], ["Ta", 0.4763, 0.1314, 0.8404], ["O", 0.8855, 0.4539, 0.8715], ["O", 0.6744, 0.1564, 0.6841], ["O", 0.7487, 0.6386, 0.7398], ["Ta", 0.9668, 0.5424, 0.778], ["O", 0.0438, 0.9851, 0.6357], ["Ta", 0.1953, 0.417, 0.6783], ["Hf", 0.1475, 0.9874, 0.9354], ["O", 0.2826, 0.9408, 0.7582], ["O", 0.0567, 0.8156, 0.6847], ["Ta", 0.1605, 0.6819, 0.9435], ["O", 0.5596, 0.3568, 0.6897], ["Ta", 0.0157, 0.6293, 0.6596], ["O", 0.8336, 0.1511, 0.9623], ["O", 0.5388, 0.0318, 0.6388], ["O", 0.9863, 0.4943, 0.6337], ["Ta", 0.0482, 0.2534, 0.7791], ["Ta", 0.3702, 0.7412, 0.6768], ["Ta", 0.289, 0.2362, 0.8893], ["O", 0.4661, 0.3494, 0.9147], ["Ta", 0.3323, 0.5814, 0.7718], ["O", 0.4968, 0.5748, 0.7714], ["Hf", 0.2256, 0.0678, 0.7812], ["O", 0.9561, 0.9071, 0.7261], ["O", 0.9221, 0.1402, 0.8085], ["O", 0.063, 0.9147, 0.7991], ["O", 0.3942, 0.9504, 0.8566], ["O", 0.8572, 0.6419, 0.638], ["O", 0.1219, 0.0904, 0.686], ["O", 0.1848, 0.2208, 0.7953], ["O", 0.1174, 0.3043, 0.9606], ["O", 0.7892, 0.6633, 0.9609], ["O", 0.8215, 0.6602, 0.8607], ["Hf", 0.6721, 0.5219, 0.6623], ["O", 0.0097, 0.5374, 0.962], ["O", 0.6204, 0.3407, 0.9591], ["O", 0.5064, 0.0384, 0.9608], ["O", 0.3111, 0.0824, 0.9055], ["O", 0.2763, 0.8055, 0.7033], ["O", 0.8298, 0.0145, 0.6905], ["O", 0.0499, 0.2826, 0.7002], ["O", 0.0926, 0.7915, 0.8648], ["O", 0.1827, 0.3615, 0.641], ["O", 0.8751, 0.5549, 0.6885], ["O", 0.6539, 0.3475, 0.6385], ["O", 0.9754, 0.6278, 0.8113], ["O", 0.9938, 0.9878, 0.9608], ["Ta", 0.97, 0.1808, 0.9362], ["Ta", 0.9598, 0.108, 0.8458], ["O", 0.8413, 0.1637, 0.6374], ["O", 0.4034, 0.1226, 0.8044], ["O", 0.3358, 0.1227, 0.639], ["O", 0.3608, 0.0972, 0.6928], ["O", 0.6374, 0.2, 0.9038], ["Ta", 0.2438, 0.485, 0.8499], ["Hf", 0.9044, 0.7634, 0.8231], ["Hf", 0.4922, 0.165, 0.9353], ["O", 0.3099, 0.5419, 0.8128], ["O", 0.7702, 0.4496, 0.7726], ["O", 0.3025, 0.6666, 0.9604], ["O", 0.1428, 0.1652, 0.9177], ["O", 0.9755, 0.8095, 0.9163], ["Ta", 0.613, 0.5024, 0.9359], ["O", 0.6937, 0.8472, 0.9628], ["O", 0.3117, 0.3483, 0.6968], ["O", 0.6669, 0.2186, 0.8447], ["Ta", 0.2509, 0.8014, 0.879], ["O", 0.3487, 0.7118, 0.6377], ["O", 0.139, 0.5633, 0.6781], ["O", 0.8201, 0.1168, 0.866], ["O", 0.0923, 0.6271, 0.9048], ["O", 0.7356, 0.6478, 0.7999], ["O", 0.3116, 0.1274, 0.9606]]}, "structure_after_r2scan": {"lattice_angstrom": [[9.567, 5.524, 0.0], [-9.567, 5.524, 0.0], [0.0, 0.0, 46.828]], "sites_fractional": [["Ga", 0.0001, 0.4967, 0.5949], ["Ga", 0.1699, 0.8299, 0.5984], ["Ga", 0.0044, 0.9992, 0.5978], ["Ga", 0.1715, 0.3373, 0.6008], ["Ga", 0.3388, 0.6722, 0.599], ["Ga", 0.3362, 0.1638, 0.5992], ["Ga", 0.5053, 0.5036, 0.6], ["Ga", 0.671, 0.8363, 0.599], ["Ga", 0.5061, 0.0012, 0.5993], ["Ga", 0.6696, 0.3348, 0.5991], ["Ga", 0.8392, 0.6656, 0.5988], ["Ga", 0.8384, 0.1677, 0.5986], ["N", 0.1699, 0.6659, 0.5845], ["N", 0.3363, 0.9974, 0.5856], ["N", 0.1721, 0.1707, 0.5865], ["N", 0.3376, 0.5033, 0.5867], ["N", 0.5043, 0.8359, 0.5848], ["N", 0.5, 0.3328, 0.586], ["N", 0.6735, 0.6699, 0.5859], ["N", 0.8402, 0.0015, 0.5849], ["N", 0.6713, 0.1697, 0.5853], ["N", 0.8326, 0.4982, 0.5839], ["N", 0.0042, 0.8317, 0.5849], ["N", 0.006, 0.3318, 0.585], ["Ga", 0.1679, 0.6674, 0.5432], ["Ga", 0.334, 0.9996, 0.5438], ["Ga", 0.1677, 0.168, 0.5442], ["Ga", 0.3339, 0.5005, 0.5445], ["Ga", 0.5006, 0.834, 0.5436], ["Ga", 0.5, 0.3334, 0.5442], ["Ga", 0.6677, 0.6674, 0.5442], ["Ga", 0.8339, 0.0, 0.5437], ["Ga", 0.6672, 0.1673, 0.5439], ["Ga", 0.8321, 0.4996, 0.543], ["Ga", 0.0002, 0.8326, 0.5435], ["Ga", 0.0009, 0.3321, 0.5435], ["N", 0.0, 0.5, 0.53], ["N", 0.1667, 0.8333, 0.53], ["N", 0.0, 0.0, 0.53], ["N", 0.1667, 0.3333, 0.53], ["N", 0.3333, 0.6667, 0.53], ["N", 0.3333, 0.1667, 0.53], ["N", 0.5, 0.5, 0.53], ["N", 0.6667, 0.8333, 0.53], ["N", 0.5, 0.0, 0.53], ["N", 0.6667, 0.3333, 0.53], ["N", 0.8333, 0.6667, 0.53], ["N", 0.8333, 0.1667, 0.53], ["Ga", 0.0, 0.5, 0.4882], ["Ga", 0.1667, 0.8333, 0.4882], ["Ga", 0.0, 0.0, 0.4882], ["Ga", 0.1667, 0.3333, 0.4882], ["Ga", 0.3333, 0.6667, 0.4882], ["Ga", 0.3333, 0.1667, 0.4882], ["Ga", 0.5, 0.5, 0.4882], ["Ga", 0.6667, 0.8333, 0.4882], ["Ga", 0.5, 0.0, 0.4882], ["Ga", 0.6667, 0.3333, 0.4882], ["Ga", 0.8333, 0.6667, 0.4882], ["Ga", 0.8333, 0.1667, 0.4882], ["N", 0.1667, 0.6667, 0.4746], ["N", 0.3333, 1.0, 0.4746], ["N", 0.1667, 0.1667, 0.4746], ["N", 0.3333, 0.5, 0.4746], ["N", 0.5, 0.8333, 0.4746], ["N", 0.5, 0.3333, 0.4746], ["N", 0.6667, 0.6667, 0.4746], ["N", 0.8333, 1.0, 0.4746], ["N", 0.6667, 0.1667, 0.4746], ["N", 0.8333, 0.5, 0.4746], ["N", 0.0, 0.8333, 0.4746], ["N", 1.0, 0.3333, 0.4746], ["Ga", 0.1667, 0.6667, 0.4328], ["Ga", 0.3333, 1.0, 0.4328], ["Ga", 0.1667, 0.1667, 0.4328], ["Ga", 0.3333, 0.5, 0.4328], ["Ga", 0.5, 0.8333, 0.4328], ["Ga", 0.5, 0.3333, 0.4328], ["Ga", 0.6667, 0.6667, 0.4328], ["Ga", 0.8333, 1.0, 0.4328], ["Ga", 0.6667, 0.1667, 0.4328], ["Ga", 0.8333, 0.5, 0.4328], ["Ga", 0.0, 0.8333, 0.4328], ["Ga", 1.0, 0.3333, 0.4328], ["N", 0.0, 0.5, 0.4191], ["N", 0.1667, 0.8333, 0.4191], ["N", 0.0, 0.0, 0.4191], ["N", 0.1667, 0.3333, 0.4191], ["N", 0.3333, 0.6667, 0.4191], ["N", 0.3333, 0.1667, 0.4191], ["N", 0.5, 0.5, 0.4191], ["N", 0.6667, 0.8333, 0.4191], ["N", 0.5, 0.0, 0.4191], ["N", 0.6667, 0.3333, 0.4191], ["N", 0.8333, 0.6667, 0.4191], ["N", 0.8333, 0.1667, 0.4191], ["Ga", 0.0, 0.5, 0.3773], ["Ga", 0.1667, 0.8333, 0.3773], ["Ga", 0.0, 0.0, 0.3773], ["Ga", 0.1667, 0.3333, 0.3773], ["Ga", 0.3333, 0.6667, 0.3773], ["Ga", 0.3333, 0.1667, 0.3773], ["Ga", 0.5, 0.5, 0.3773], ["Ga", 0.6667, 0.8333, 0.3773], ["Ga", 0.5, 0.0, 0.3773], ["Ga", 0.6667, 0.3333, 0.3773], ["Ga", 0.8333, 0.6667, 0.3773], ["Ga", 0.8333, 0.1667, 0.3773], ["N", 0.1667, 0.6667, 0.3636], ["N", 0.3333, 1.0, 0.3636], ["N", 0.1667, 0.1667, 0.3636], ["N", 0.3333, 0.5, 0.3636], ["N", 0.5, 0.8333, 0.3636], ["N", 0.5, 0.3333, 0.3636], ["N", 0.6667, 0.6667, 0.3636], ["N", 0.8333, 1.0, 0.3636], ["N", 0.6667, 0.1667, 0.3636], ["N", 0.8333, 0.5, 0.3636], ["N", 0.0, 0.8333, 0.3636], ["N", 1.0, 0.3333, 0.3636], ["H", 0.3333, 1.0, 0.3419], ["H", 0.1667, 0.1667, 0.3419], ["H", 0.3333, 0.5, 0.3419], ["H", 0.5, 0.8333, 0.3419], ["H", 0.6667, 0.6667, 0.3419], ["H", 0.6667, 0.1667, 0.3419], ["H", 0.8333, 0.5, 0.3419], ["H", 0.0, 0.8333, 0.3419], ["H", 1.0, 0.3333, 0.3419], ["Ga", 0.9946, 0.4991, 0.0014], ["Ga", 0.1623, 0.8338, 0.004], ["Ga", 0.9968, 0.9982, 0.0002], ["Ga", 0.1608, 0.331, 0.9988], ["Ga", 0.3297, 0.6665, 0.9996], ["Ga", 0.329, 0.1624, 0.9995], ["Ga", 0.4946, 0.5003, 0.0024], ["Ga", 0.6664, 0.8337, 0.0009], ["Ga", 0.4991, 0.0025, 0.9982], ["Ga", 0.6605, 0.3339, 0.9994], ["Ga", 0.8259, 0.6654, 0.0002], ["Ga", 0.8309, 0.1652, 0.0006], ["N", 0.1639, 0.6661, 0.0147], ["N", 0.3327, 0.9991, 0.0143], ["N", 0.1642, 0.1655, 0.0131], ["N", 0.3254, 0.4988, 0.0133], ["N", 0.4977, 0.8343, 0.0122], ["N", 0.4932, 0.3303, 0.0138], ["N", 0.6621, 0.6665, 0.0152], ["N", 0.8331, 0.0005, 0.0145], ["N", 0.6654, 0.1693, 0.013], ["N", 0.827, 0.499, 0.0134], ["N", 0.993, 0.8309, 0.0144], ["N", 0.9967, 0.3339, 0.0138], ["Ga", 0.1667, 0.6662, 0.0559], ["Ga", 0.3345, 0.0008, 0.0556], ["Ga", 0.1667, 0.1667, 0.0549], ["Ga", 0.3315, 0.4997, 0.0552], ["Ga", 0.4997, 0.8339, 0.0547], ["Ga", 0.499, 0.3324, 0.0554], ["Ga", 0.6666, 0.6671, 0.056], ["Ga", 0.8337, 0.0002, 0.0557], ["Ga", 0.6666, 0.1672, 0.0549], ["Ga", 0.8321, 0.4998, 0.0553], ["Ga", 0.9982, 0.833, 0.0559], ["Ga", 0.9998, 0.3332, 0.0553], ["N", 0.0, 0.5, 0.0691], ["N", 0.1667, 0.8333, 0.0691], ["N", 0.0, 0.0, 0.0691], ["N", 0.1667, 0.3333, 0.0691], ["N", 0.3333, 0.6667, 0.0691], ["N", 0.3333, 0.1667, 0.0691], ["N", 0.5, 0.5, 0.0691], ["N", 0.6667, 0.8333, 0.0691], ["N", 0.5, 0.0, 0.0691], ["N", 0.6667, 0.3333, 0.0691], ["N", 0.8333, 0.6667, 0.0691], ["N", 0.8333, 0.1667, 0.0691], ["Ga", 0.0, 0.5, 0.1109], ["Ga", 0.1667, 0.8333, 0.1109], ["Ga", 0.0, 0.0, 0.1109], ["Ga", 0.1667, 0.3333, 0.1109], ["Ga", 0.3333, 0.6667, 0.1109], ["Ga", 0.3333, 0.1667, 0.1109], ["Ga", 0.5, 0.5, 0.1109], ["Ga", 0.6667, 0.8333, 0.1109], ["Ga", 0.5, 0.0, 0.1109], ["Ga", 0.6667, 0.3333, 0.1109], ["Ga", 0.8333, 0.6667, 0.1109], ["Ga", 0.8333, 0.1667, 0.1109], ["N", 0.1667, 0.6667, 0.1246], ["N", 0.3333, 1.0, 0.1246], ["N", 0.1667, 0.1667, 0.1246], ["N", 0.3333, 0.5, 0.1246], ["N", 0.5, 0.8333, 0.1246], ["N", 0.5, 0.3333, 0.1246], ["N", 0.6667, 0.6667, 0.1246], ["N", 0.8333, 1.0, 0.1246], ["N", 0.6667, 0.1667, 0.1246], ["N", 0.8333, 0.5, 0.1246], ["N", 0.0, 0.8333, 0.1246], ["N", 1.0, 0.3333, 0.1246], ["Ga", 0.1667, 0.6667, 0.1664], ["Ga", 0.3333, 1.0, 0.1664], ["Ga", 0.1667, 0.1667, 0.1664], ["Ga", 0.3333, 0.5, 0.1664], ["Ga", 0.5, 0.8333, 0.1664], ["Ga", 0.5, 0.3333, 0.1664], ["Ga", 0.6667, 0.6667, 0.1664], ["Ga", 0.8333, 1.0, 0.1664], ["Ga", 0.6667, 0.1667, 0.1664], ["Ga", 0.8333, 0.5, 0.1664], ["Ga", 0.0, 0.8333, 0.1664], ["Ga", 1.0, 0.3333, 0.1664], ["N", 0.0, 0.5, 0.1801], ["N", 0.1667, 0.8333, 0.1801], ["N", 0.0, 0.0, 0.1801], ["N", 0.1667, 0.3333, 0.1801], ["N", 0.3333, 0.6667, 0.1801], ["N", 0.3333, 0.1667, 0.1801], ["N", 0.5, 0.5, 0.1801], ["N", 0.6667, 0.8333, 0.1801], ["N", 0.5, 0.0, 0.1801], ["N", 0.6667, 0.3333, 0.1801], ["N", 0.8333, 0.6667, 0.1801], ["N", 0.8333, 0.1667, 0.1801], ["Ga", 0.0, 0.5, 0.2218], ["Ga", 0.1667, 0.8333, 0.2218], ["Ga", 0.0, 0.0, 0.2218], ["Ga", 0.1667, 0.3333, 0.2218], ["Ga", 0.3333, 0.6667, 0.2218], ["Ga", 0.3333, 0.1667, 0.2218], ["Ga", 0.5, 0.5, 0.2218], ["Ga", 0.6667, 0.8333, 0.2218], ["Ga", 0.5, 0.0, 0.2218], ["Ga", 0.6667, 0.3333, 0.2218], ["Ga", 0.8333, 0.6667, 0.2218], ["Ga", 0.8333, 0.1667, 0.2218], ["N", 0.1667, 0.6667, 0.2355], ["N", 0.3333, 1.0, 0.2355], ["N", 0.1667, 0.1667, 0.2355], ["N", 0.3333, 0.5, 0.2355], ["N", 0.5, 0.8333, 0.2355], ["N", 0.5, 0.3333, 0.2355], ["N", 0.6667, 0.6667, 0.2355], ["N", 0.8333, 1.0, 0.2355], ["N", 0.6667, 0.1667, 0.2355], ["N", 0.8333, 0.5, 0.2355], ["N", 0.0, 0.8333, 0.2355], ["N", 1.0, 0.3333, 0.2355], ["H", 0.3333, 1.0, 0.2573], ["H", 0.1667, 0.1667, 0.2573], ["H", 0.3333, 0.5, 0.2573], ["H", 0.5, 0.8333, 0.2573], ["H", 0.6667, 0.6667, 0.2573], ["H", 0.6667, 0.1667, 0.2573], ["H", 0.8333, 0.5, 0.2573], ["H", 0.0, 0.8333, 0.2573], ["H", 1.0, 0.3333, 0.2573], ["O", 0.7499, 0.7008, 0.6867], ["O", 0.6687, 0.6769, 0.9159], ["Ta", 0.2412, 0.7696, 0.7434], ["Ta", 0.6508, 0.516, 0.7681], ["O", 0.3924, 0.7264, 0.7464], ["Ta", 0.8905, 0.7259, 0.7104], ["O", 0.5005, 0.5137, 0.9638], ["O", 0.508, 0.3457, 0.7482], ["O", 0.2341, 0.1398, 0.7447], ["O", 0.9497, 0.2914, 0.91], ["O", 0.3717, 0.5772, 0.6883], ["Ta", 0.976, 0.0808, 0.7102], ["O", 0.9465, 0.1247, 0.7488], ["O", 0.1574, 0.8132, 0.6392], ["O", 0.1856, 0.6304, 0.7762], ["O", 0.1458, 0.8272, 0.9641], ["O", 0.6736, 0.8734, 0.6365], ["O", 0.5344, 0.5237, 0.6383], ["O", 0.4463, 0.251, 0.861], ["Ta", 0.9099, 0.6218, 0.8902], ["O", 0.2763, 0.6572, 0.8662], ["O", 0.9162, 0.9283, 0.8379], ["O", 0.2656, 0.8609, 0.9175], ["O", 0.3484, 0.4341, 0.8756], ["O", 0.2178, 0.3989, 0.7646], ["Hf", 0.5293, 0.1823, 0.6651], ["O", 0.1661, 0.1611, 0.8607], ["Ta", 0.3792, 0.2487, 0.7175], ["Ta", 0.8098, 0.2613, 0.8803], ["Ta", 0.8148, 0.8311, 0.936], ["O", 0.7783, 0.5069, 0.9155], ["O", 0.9746, 0.3722, 0.7777], ["O", 0.8692, 0.9986, 0.9162], ["Ta", 0.6973, 0.0222, 0.6605], ["O", 0.5408, 0.87, 0.6845], ["O", 0.0292, 0.6711, 0.7427], ["O", 0.1102, 0.36, 0.8383], ["Ta", 0.169, 0.9887, 0.661], ["Ta", 0.4873, 0.132, 0.8424], ["O", 0.8907, 0.4484, 0.8713], ["O", 0.6644, 0.1505, 0.6841], ["O", 0.7557, 0.632, 0.7401], ["Ta", 0.9702, 0.5379, 0.7767], ["O", 0.0427, 0.9862, 0.6359], ["Ta", 0.1914, 0.4105, 0.6784], ["Hf", 0.1657, 0.9868, 0.9343], ["O", 0.2973, 0.9367, 0.7597], ["O", 0.0559, 0.8143, 0.6846], ["Ta", 0.1524, 0.6781, 0.9441], ["O", 0.5505, 0.354, 0.6894], ["Ta", 0.0153, 0.6294, 0.6596], ["O", 0.8463, 0.1524, 0.962], ["O", 0.532, 0.0302, 0.6384], ["O", 0.9894, 0.4967, 0.6335], ["Ta", 0.035, 0.2383, 0.779], ["Ta", 0.3661, 0.7336, 0.6766], ["Ta", 0.3064, 0.2455, 0.8896], ["O", 0.4784, 0.3564, 0.9159], ["Ta", 0.3473, 0.5809, 0.7737], ["O", 0.5086, 0.5733, 0.7685], ["Hf", 0.2276, 0.0518, 0.7833], ["O", 0.9499, 0.905, 0.7253], ["O", 0.9014, 0.1432, 0.8073], ["O", 0.0702, 0.8835, 0.7972], ["O", 0.3914, 0.9529, 0.8595], ["O", 0.8577, 0.6421, 0.6381], ["O", 0.1182, 0.0879, 0.6867], ["O", 0.1408, 0.1692, 0.8012], ["O", 0.1301, 0.3059, 0.9604], ["O", 0.7961, 0.6624, 0.9612], ["O", 0.8176, 0.6532, 0.8612], ["Hf", 0.6705, 0.5193, 0.6625], ["O", 0.0049, 0.5315, 0.9624], ["O", 0.6297, 0.346, 0.9599], ["O", 0.5128, 0.0397, 0.96], ["O", 0.333, 0.096, 0.9055], ["O", 0.2746, 0.7982, 0.7039], ["O", 0.8211, 0.0066, 0.6887], ["O", 0.0389, 0.2777, 0.6996], ["O", 0.0879, 0.7841, 0.8614], ["O", 0.1822, 0.355, 0.6412], ["O", 0.8754, 0.5538, 0.6885], ["O", 0.6539, 0.3465, 0.6386], ["O", 0.9715, 0.6051, 0.812], ["O", 0.0029, 0.9838, 0.9599], ["Ta", 0.9834, 0.1823, 0.9359], ["Ta", 0.9954, 0.1177, 0.8398], ["O", 0.8351, 0.1623, 0.6373], ["O", 0.4045, 0.1189, 0.8071], ["O", 0.3328, 0.1235, 0.6388], ["O", 0.3544, 0.0933, 0.6927], ["O", 0.6534, 0.1948, 0.904], ["Ta", 0.2759, 0.5043, 0.8489], ["Hf", 0.9115, 0.7494, 0.8237], ["Hf", 0.5099, 0.1742, 0.935], ["O", 0.3704, 0.587, 0.8148], ["O", 0.7738, 0.4396, 0.7712], ["O", 0.3008, 0.6713, 0.9599], ["O", 0.1543, 0.1647, 0.9171], ["O", 0.9771, 0.8027, 0.9155], ["Ta", 0.6218, 0.5096, 0.9373], ["O", 0.7026, 0.8487, 0.9627], ["O", 0.2999, 0.3418, 0.7013], ["O", 0.6771, 0.2024, 0.8453], ["Ta", 0.2406, 0.7988, 0.8791], ["O", 0.3445, 0.7094, 0.6374], ["O", 0.137, 0.5577, 0.6781], ["O", 0.874, 0.141, 0.8642], ["O", 0.0909, 0.6244, 0.9046], ["O", 0.7397, 0.6342, 0.8005], ["O", 0.3193, 0.1258, 0.9603]]}, "definitions": "The barrier for holes is the channel's valence edge less the insulator's, and that for electrons is the insulator's conduction edge less the channel's. By our own rule, the glass's valence edge passes over one filled level for every 20 anions, which in oxides usually puts it 0.2 to 0.7 eV under the highest, and with nitrogen can put it further. Its conduction edge passes over up to as many empty levels that are spread over fewer than ten atoms.", "run_times": ["r²SCAN and HSE06 on the channel's crystal (4 atoms): 11 s on 16 vCPUs (Intel Xeon).", "melt, quench and vibrations of the glass with PET-MAD, 6 runs (102 atoms): 1,448 to 2,273 s each on 4 vCPUs (AMD EPYC).", "r²SCAN relaxation of the glass in the DFT code, 6 runs (102 atoms): 154 to 651 s each on 16 vCPUs (AMD EPYC, Intel Xeon).", "levels of the glass in the DFT code, once with HSE06 and twice with dielectric-dependent PBE0, 6 runs (102 atoms): 283 to 591 s each on 16 vCPUs (AMD EPYC, Intel Xeon).", "melt and quench of the insulator on the channel with PET-MAD, 10 runs (279 atoms): 979 to 2,187 s each on 16 vCPUs (AMD EPYC, Intel Xeon).", "r²SCAN relaxation of the stack in the DFT code, 10 runs (369 atoms): 374 to 699 s each on 16 vCPUs (AMD EPYC)."]}